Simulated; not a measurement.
{"formula": "BaAgF4", "space_group": "Cmcm", "property": "orbital make-up of the electronic states", "method": {"name": "r²SCAN, with Löwdin's projections of the states", "program": "our DFT code", "known_error": "In our tests on 61 crystals, our DFT code and VASP agreed within 0.05 eV on a centre and 1 point on a share nine times in ten, but another choice of orbitals often changes a share by 10 to 60% of itself, and typically moves a centre by 0.1 eV, or by 0.3 for an early metal's d and 0.7 for a metal's p."}, "notes": ["Our DFT code projects the states on free atoms' orbitals, made orthogonal by Löwdin's method, and our own script averages over energy, so counts and shares are approximate.", "A shell's centre is the mean energy of the middle 80% of its filled states, over all its element's atoms, and its marks are the means around their 10% and 90% points. Its count includes its share of the bonds, so a formally empty shell has one too.", "What a shell has below the lowest energy that is counted, as in the 2s bands of N, O and F, is left out, so its count can be short.", "Energies are from the Fermi level, and states are counted down to −12 eV, or −17 for Ba 5p. A shell may have gaps between its marks, so its centre is a mean and needn't be a level. Weight in a distant band can pull a mark far out, and the centre too.", "Densities of states are of both spins, and are converged to about 5%, except beside narrow peaks and in dips. Those at the Fermi level are averaged over about 0.1 eV, so beside a steep edge they take in its tail.", "The rest of the states lies in shells that aren't named, such as most elements' outer s, or in no orbital, as between the atoms. Most metals' empty p shells aren't projected on, so their neighbours' counts and shares take in part of that weight.", "The empty d shell of Ba is projected on for the shares, and not for the counts.", "The d shell of Ba is wide enough to take in part of the neighbours' states, so its weight at the Fermi level can be too high.", "These states are calculated without spin–orbit coupling, which would split Ba 5p."], "caution": "The crystal's structure or ground state is in some doubt; see the notes after the results.", "structure": {"cell": {"a": 4.49, "b": 15.529, "c": 5.819}, "sites": [["Ag", "4c", 0, 0.0972, 0.25], ["Ba", "4c", 0, 0.3391, 0.25], ["F", "4a", 0, 0, 0], ["F", "4c", 0, 0.602, 0.25], ["F", "8f", 0, 0.1956, 0.5158]], "relaxed_in": "r²SCAN", "starting_structure": "a calculated one from the Alexandria database"}, "values": {"filled_shells": {"Ag 4d": {"electrons_per_atom": 9.4, "centre_eV": -3.0, "lower_mark_eV": -5.5, "upper_mark_eV": -1.1}, "Ba 5p": {"electrons_per_atom": 5.9, "centre_eV": -11.36, "lower_mark_eV": -11.5, "upper_mark_eV": -10.7}, "F 2p": {"electrons_per_atom": 5.7, "centre_eV": -3.89, "lower_mark_eV": -5.5, "upper_mark_eV": -2.2}}, "states_at_the_fermi_level_per_eV_per_atom": 0.26, "mean_states_per_eV_per_atom_in_ranges_from_the_fermi_level": {"−1.5 to 0 eV": 0.27, "−0.3 to 0 eV": 0.19, "0 to 0.3 eV": 0.46, "0 to 1.5 eV": 0.11}, "shares_at_the_fermi_level_percent": {"Ag 4d": 55, "F 2p": 42, "the rest": 2}, "states_at_the_fermi_level_per_eV_per_atom_of_its_element": {"Ag 4d": 0.85, "Ba 5d": 0.007, "F 2p": 0.16}}, "ground_state": {"method": "r²SCAN", "program": "our DFT code", "energy_above_hull_meV_per_atom": 64, "magnetic_order": "none"}, "notes_on_the_results": {"notes": ["Within 1.5 eV of the Fermi level the density of states, per eV and atom and averaged over about 0.1 eV, is highest (0.56) at −1.20 eV. It stays above half of that from −1.33 to −0.98 eV. Within 1.5 eV of the Fermi level it is lowest (0.000) at the upper end of that range.", "The remaining notes are on the crystal's structure and ground state.", "The crystal lies 64 meV per atom above another structure of this formula, one from OQMD in space group I4/mcm.", "By the formula's charges, there are holes on its Ag or its anions, which r²SCAN may spread too far. So the real crystal may have moments or a gap, as most other salts with such holes do in our calculations."]}, "run_times": {"this_property": ["Our DFT code, r²SCAN single point with density of states, 2 runs (12 atoms, 384 k-points, 2,475-point k-mesh for the density of states): 20 to 41 s each on 16 vCPUs.", "Of these, the runs added for the analysis of the shells (methods run: r²SCAN) used 11 vCPU-minutes.", "Of these, the runs added for the analysis of the Fermi level (methods run: r²SCAN) used 5.3 vCPU-minutes.", "A calculation may also rest on runs that weren't added for it."]}}